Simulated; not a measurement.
{"formula": "Sr2MgReN4", "space_group": "P2_1/m", "property": "relaxed structure and formation energy", "method": {"name": "r²SCAN", "program": "dft", "known_error": "On compounds other than oxides and halides in our tests, it missed measured formation enthalpies by 0.06 eV per atom and volumes by 1.6% on average. Its competing phases and elements may have used any of our builds. Put on one zero, their energies agreed within 0.13 meV per atom in nine of ten, but about one magnetic run in fifty ended in another state."}, "notes": ["A learned potential took the relaxation's first steps, and DFT finished it. No distortion of lower symmetry was looked for, except any that an order of spins or orbitals brings, so the crystal may be unstable against one.", "The values with spin–orbit coupling rest on a further run, with no atom moved and the spins started along c. All the others leave it out.", "The hull is built from a list of measured and predicted phases of these elements, in the same method. Most of those were relaxed by a learned potential and then loosely by DFT, which in a few left the potential's cell as it was.", "In our tests the cohesive energies of 22 transition metals missed by 0.4 eV per atom on average, and a compound carries its elements' errors in proportion.", "A label such as Sr1 counts that element's sites, in the structure's order.", "The formation energy is relative to fcc Sr (ferromagnetic in r²SCAN, unlike the real metal; the moments lower that metal by about 8 meV per Sr atom), hcp Mg, hcp Re and N₂ molecules.", "Our list of phases has no other structure of this formula, so none was compared.", "r²SCAN can give a metal moments that are too large, or that the real one lacks, and can choose the wrong order."], "caution": "Some of these results are doubtful; see the notes after them.", "values": {"formation_energy_eV_per_atom": -0.915, "energy_above_hull_meV_per_atom": 5, "cohesive_energy_eV_per_atom": 4.91, "band_gap_eV": 0.0, "states_at_fermi_level_per_eV_per_atom": 0.14, "unenhanced_sommerfeld_coefficient_mJ_per_K2_per_mol_of_atoms": 0.34, "density_g_per_cm3": 6.02, "volume_Å3_per_atom": 15.23, "magnetic_order": "antiferromagnetic", "kind_of_order_is_decided_in_this_method": true, "net_moment_μB_per_formula_unit": 0.0, "formation_energy_with_spin_orbit_eV_per_atom": -0.908, "band_gap_with_spin_orbit_eV": 0.0, "states_at_fermi_level_with_spin_orbit_per_eV_per_atom": 0.16, "dimensions_of_bonding": 3, "is_polar": false, "nearest_neighbours_Å": {"Re–N": 1.84, "Mg–N": 2.04, "Sr–N": 2.67}, "neighbours": {"Sr1 and Sr2": "8 N at 2.67 to 3.07 Å", "Mg": "4 N (2 at 2.04, 1 at 2.12 and 1 at 2.13 Å) [MgN₄ tetrahedron, angles 96 to 117°]", "Re": "4 N (2 at 1.84, 1 at 1.87 and 1 at 1.89 Å) [ReN₄ tetrahedron, angles 105 to 117°]", "N1 and N3": "1 Re at 1.84 to 1.87 Å, 1 Mg at 2.04 to 2.13 Å and 4 Sr at 2.67 to 3.07 Å", "N2": "1 Re at 1.89 Å, 1 Mg at 2.12 Å and 4 Sr (1 at 2.68, 1 at 2.72 and 2 at 3.05 Å)"}, "shortest_distances_of_other_pairs_Å": {"Sr–Re": 3.15, "Sr–Mg": 3.17, "Mg–Re": 3.39, "Sr–Sr": 3.4}, "lowest_mixture_of_other_formulas": [{"formula": "Sr5Re2N7", "space_group": "P-1", "share_of_atoms": 0.438, "formation_energy_eV_per_atom": -0.956, "structure_is_by_analogy": true}, {"formula": "Mg4ReN5", "space_group": "P-1", "share_of_atoms": 0.312, "formation_energy_eV_per_atom": -0.832, "structure_is_from": "our own calculations"}, {"formula": "Sr3ReN4", "space_group": "P-1", "share_of_atoms": 0.25, "formation_energy_eV_per_atom": -0.969, "structure_is_by_analogy": true}], "energy_above_that_mixture_meV_per_atom": 5}, "structure": {"cell": {"a": 6.227, "b": 5.959, "c": 6.824, "beta": 105.75}, "sites": [["Sr", "2e", 0.2237, 0.25, 0.4299], ["Sr", "2e", 0.2423, 0.25, 0.9361], ["Mg", "2e", 0.6949, 0.25, 0.3009], ["Re", "2e", 0.7172, 0.25, 0.8025], ["N", "2e", 0.8769, 0.25, 0.0779], ["N", "2e", 0.8851, 0.25, 0.6104], ["N", "4f", 0.4686, 0.5047, 0.2459]], "relaxed_in": "r²SCAN", "before_relaxation": {"source": "a guess, made by putting other elements into another crystal's structure, and relaxing or resizing it with learned potentials", "space_group": "P2_1/m", "cell": {"a": 6.264, "b": 5.911, "c": 6.786, "beta": 105.51}, "sites": [["Sr", "2e", 0.2261, 0.25, 0.432], ["Sr", "2e", 0.2399, 0.25, 0.936], ["Mg", "2e", 0.7021, 0.25, 0.3028], ["Re", "2e", 0.7098, 0.25, 0.8006], ["N", "2e", 0.8761, 0.25, 0.0747], ["N", "2e", 0.8857, 0.25, 0.6139], ["N", "4f", 0.4763, 0.5069, 0.2482]]}}, "notes_on_the_results": {"notes": ["The states at the Fermi level are averaged over about 0.1 eV. Its bands overlap so little that this average may be what gives it most of them, so they and the Sommerfeld coefficient are only rough.", "Through its 8 N, Sr1 shares faces with 2 Sr, edges with 6 Sr, 4 Mg and 3 Re, and corners with 6 Sr and 2 Re. Through its 8 N, Sr2 shares faces with 2 Sr, edges with 6 Sr, 3 Mg and 4 Re, and corners with 6 Sr and 2 Mg. Through its 4 N, Mg shares edges with 7 Sr, and corners with 2 Sr and 4 Re. Through its 4 N, Re shares edges with 7 Sr, and corners with 2 Sr and 4 Mg.", "The relaxed crystal is itself among the listed phases, one built by analogy with a form of LiSr₂ReN₄.", "Any gap is under 0.05 eV, as the valence and conduction bands touch or nearly do. They are at most 0.04 eV apart.", "With spin–orbit coupling any gap is at most 0.04 eV.", "Its bands, in r²SCAN, touch or overlap only slightly, and that functional can close a real gap."]}, "run_times": {"relaxation_and_ground_state": ["The learned potential PET-MAD, first guess at the structure, which DFT may not use (16 atoms): 16 s on 4 vCPUs (Intel Xeon).", "r²SCAN single point (16 atoms, 36 k-points, spin-polarised): 26 s on 4 vCPUs (Intel Xeon).", "r²SCAN single point, 23 runs: from 6 s (16 atoms, 144 k-points, spin-polarised, light settings) to 98 s (32 atoms, 240 k-points, spin-polarised) on 16 vCPUs, summing to 7.9 min.", "r²SCAN relaxation, 5 runs (spin-polarised): from 18 s (16 atoms, 160 k-points, 6 steps) to 2.0 min (32 atoms, 240 k-points, 2 steps) on 16 vCPUs, summing to 5.0 min.", "r²SCAN single point with band energies, 3 runs (32 atoms, 240 k-points, spin-polarised): from 69 s (bands at 37 k-points) to 7.0 min (bands at 302 k-points) on 16 vCPUs, summing to 9.8 min.", "r²SCAN single point with density of states (32 atoms, 48 k-points, 384-point k-mesh for the density of states, spin-polarised): 2.1 min on 16 vCPUs (Intel Xeon).", "r²SCAN+SOC single point with density of states (32 atoms, 48 k-points, 384-point k-mesh for the density of states): 30 min on 16 vCPUs (AMD EPYC).", "r²SCAN+SOC single point with band energies (32 atoms, 48 k-points, bands at 15 k-points): 4.5 min on 16 vCPUs (Intel Xeon).", "Together these used 16 vCPU-hours."]}}